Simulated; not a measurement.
{"formula": "NH4NaPO3F·H2O", "space_group": "Pc", "property": "Seebeck coefficient against doping and temperature", "of": {"carriers": "electrons"}, "method": {"name": "Boltzmann equation at a constant relaxation time, on r²SCAN's bands with spin–orbit coupling and without rVV10", "program": "The DFT code and BoltzTraP2 26.3.1", "known_error": "In our only tests with gaps over 1 eV in r²SCAN, on three oxides and TiCoSb, whose gaps reach 2.2 eV, it fell short of all 14 measured coefficients, typically by a third. Our checks add no k-points between the lines that a note describes, so a value can occasionally be off by several times what they show, above all where many bands cross near an edge, as in a supercell."}, "notes": ["Each mass is that of one parabolic band with as many electrons and the same conductivity or Seebeck coefficient.", "The values without an axis are for grains of all orientations side by side. In so low a symmetry the axes are the conductivity's principal ones, which are found anew at each doping and temperature.", "While one sign of carrier conducts, the coefficient depends on how the relaxation time changes with energy, and not on its length. The second set of values has scattering in proportion to the density of states, which in doped crystals missed measurements by more, nearly always falling short, and sometimes had the wrong sign.", "The highest power factor is sought among the dopings of 10¹⁷ to 10²¹ per cm³ that give the coefficient the carriers' own sign, and leave the Fermi level within 0.5 eV of the gap.", "Doping only moves the Fermi level in the static crystal's bands, which is crude at 10²¹ per cm³. Phonon drag and polarons are left out, and whether the crystal can be so doped or so heated isn't calculated.", "The remaining notes are on the crystal's structure and ground state.", "The gap in r²SCAN+rVV10 is typically 20 to 30% too narrow, by our tests."], "caution": "Some of these results are doubtful; see the notes after them.", "values": {"net_doping_per_cm3": [1e+18, 1e+19, 1e+20, 1e+21], "seebeck_coefficient_microvolt_per_K": {"300 K": [-410, -219, -71, null], "600 K": [-500, -304, -128, null], "900 K": [-553, -356, -171, null]}, "seebeck_coefficient_with_scattering_by_density_of_states_microvolt_per_K": {"300 K": [-366, -178, -48, null], "600 K": [-454, -260, -93, null], "900 K": [-506, -309, -130, null]}, "seebeck_coefficient_by_axis_microvolt_per_K": {"best conducting": {"300 K": [-410, -219, -71, null], "600 K": [-500, -304, -128, null], "900 K": [-553, -356, -171, null]}, "second": {"300 K": [-410, -219, -71, null], "600 K": [-500, -304, -129, null], "900 K": [-553, -356, -171, null]}, "third": {"300 K": [-410, -218, -71, null], "600 K": [-500, -304, -128, null], "900 K": [-552, -355, -170, null]}}, "conductivity_over_relaxation_time_1e18_per_ohm_m_s": {"300 K": [0.053, 0.53, 5.2, null], "600 K": [0.052, 0.52, 5.1, null], "900 K": [0.051, 0.51, 5.0, null]}, "conductivity_over_relaxation_time_by_axis_1e18_per_ohm_m_s": {"best conducting": {"300 K": [0.054, 0.54, 5.3, null], "600 K": [0.053, 0.53, 5.2, null], "900 K": [0.052, 0.52, 5.1, null]}, "second": {"300 K": [0.053, 0.53, 5.2, null], "600 K": [0.052, 0.52, 5.1, null], "900 K": [0.051, 0.51, 5.1, null]}, "third": {"300 K": [0.052, 0.52, 5.1, null], "600 K": [0.051, 0.51, 5.0, null], "900 K": [0.05, 0.5, 4.9, null]}}, "fermi_level_above_the_conduction_band_bottom_eV": {"300 K": [-0.06, 0.01, 0.14, null], "600 K": [-0.17, -0.04, 0.13, null], "900 K": [-0.3, -0.12, 0.1, null]}, "conductivity_mass_in_electron_masses": {"300 K": [0.53, 0.53, 0.54, null], "600 K": [0.54, 0.54, 0.55, null], "900 K": [0.55, 0.55, 0.56, null]}, "seebeck_mass_in_electron_masses": {"300 K": [0.52, 0.52, 0.53, null], "600 K": [0.53, 0.53, 0.53, null], "900 K": [0.53, 0.53, 0.53, null]}, "highest_power_factor_over_relaxation_time_1e10_W_per_m_K2_s": {"300 K": 3.0, "600 K": 8.4, "900 K": 15}, "doping_at_that_power_factor_per_cm3": {"300 K": 3e+19, "600 K": 1e+20, "900 K": 2e+20}, "seebeck_coefficient_at_that_power_factor_microvolt_per_K": {"300 K": -130, "600 K": -131, "900 K": -136}, "gap_of_these_bands_eV": 5.72}, "structure": {"cell": {"a": 4.842, "b": 8.878, "c": 7.623, "beta": 128.04}, "sites": [["Na", "2a", 0, 0.0394, 0], ["P", "2a", 0.3959, 0.2195, 0.5108], ["O", "2a", 0.067, 0.1735, 0.2853], ["O", "2a", 0.3378, 0.2222, 0.9889], ["O", "2a", 0.4387, 0.3883, 0.5517], ["O", "2a", 0.471, 0.128, 0.7024], ["N", "2a", 0.8935, 0.4476, 0.0109], ["H", "2a", -0.0213, 0.3527, 0.1092], ["H", "2a", 0.1039, 0.494, 0.5415], ["H", "2a", 0.3513, 0.1976, 0.8692], ["H", "2a", 0.5797, 0.2092, 0.1217], ["H", "2a", 0.7329, 0.4155, 0.8447], ["H", "2a", 0.7461, 0.4863, 0.5376], ["F", "2a", 0.7088, 0.1771, 0.5]], "relaxed_in": "r²SCAN+rVV10", "starting_structure": "a measured one from the Crystallography Open Database"}, "ground_state": {"method": "r²SCAN+rVV10", "program": "dft", "energy_above_hull_meV_per_atom": 18, "magnetic_order": "none"}, "notes_on_the_results": {"notes": ["The bands have a gap of 5.72 eV, against a gap of 5.72 eV without spin–orbit coupling.", "Within 0.3 eV of their bottom, the conduction bands have minima at Γ (one valley).", "The sums count the calculated bands' states within 1.2 eV of the band edges, with BoltzTraP2's limit on the Fermi function's argument (fd._FD_XMAX) set to 60. For the second set, our script finds the mean squared velocity at each energy in bins of 0.005 meV, on up to eight randomly shifted k-meshes.", "BoltzTraP2 interpolated the bands from 431 k-points that symmetry leaves distinct, and misses further points near the edges by about 1 meV. The crystal's lattice planes lie up to 8.9 Å apart, so each k-point near a band edge was put on a line of 12 across the zone, at right angles to those planes. As a check, the sums were repeated with lines of half as many, and with a Fourier series that is smoother from one line to the next, each time with other random shifts. That changes the given tables of Seebeck coefficients and conductivities by 2% or less, with a coefficient's size taken as at least 86 μV/K and at most 500.", "A null Seebeck coefficient at one doping is where the Fermi level would lie over 0.5 eV beyond the gap, which wasn't calculated."]}, "run_times": {"this_property": ["r²SCAN single point (28 atoms, 36 k-points): 12 s on 4 vCPUs (AMD EPYC).", "r²SCAN single point (28 atoms, 144 k-points): 10 s on 16 vCPUs (AMD EPYC).", "r²SCAN single point with band energies (28 atoms, 36 k-points, bands at 108 k-points): 20 s on 16 vCPUs (AMD EPYC).", "r²SCAN single point with band energies (28 atoms, 36 k-points, bands at 5 k-points): 16 s on 4 vCPUs (AMD EPYC).", "r²SCAN+SOC single point with band energies, 3 runs (28 atoms, 36 k-points): from 25 s (bands at 40 k-points) to 35 s (bands at 70 k-points) on 16 vCPUs (AMD EPYC), summing to 91 s.", "r²SCAN+SOC single point with band energies, 2 runs (28 atoms, 36 k-points): 2.4 min (bands at 149 k-points) and 5.3 min (bands at 150 k-points) on 16 vCPUs (Intel Xeon).", "BoltzTraP2, band interpolation and Boltzmann transport, 3 runs (28 atoms, 20 bands): from 41 s to 51 s (both of those: 431 irreducible k-points) on 4 vCPUs (AMD EPYC), summing to 2.2 min.", "BoltzTraP2, band interpolation and search for valleys (28 atoms, 20 bands, 138 irreducible k-points): 3 s on 4 vCPUs (AMD EPYC).", "Together these used 2.8 vCPU-hours."]}}